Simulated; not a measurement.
{"property": "the formation energy of a kink in a step, from a kinked vicinal face", "crystal": "fcc Al", "terrace": "(100)", "step": "the step along [011]", "kinked_faces": "(29 -5 3)", "series": ["Kinks in the step along [011] on Al(100), by the kinks' spacing", "Kinks every 4 periods in the step along [011] between the (100) terraces of fcc crystals, by the crystal"], "method": "Plane-wave PAW DFT in VASP 6.6.1, in r²SCAN+rVV10, PBEsol, RPBE and LDA, with the dataset Al (made for PBE), a cutoff of 400 eV and 0.6 eV of first-order Methfessel–Paxton smearing, from which the energies are extrapolated to none. In rVV10, b is 11.95. PBEsol relaxed the atoms, keeping their symmetry, until no force passed 0.010 eV/Å, with rough real-space projectors and at least 23 k-points in the whole zone. Each method's energy is a single point on that structure, stretched to the method's own bulk lattice, on at least 64 k-points in PBEsol and as dense a mesh in the others. Each slab's energy includes a small correction for the truncation of its Ewald sum. The runs have no spin. There is no spin–orbit, zero-point or thermal term. No reconstruction was tried, though some real faces and edges have one.", "definitions": "At a kink a step moves sideways by one row of atoms. Its energy is that of a vicinal face with regularly kinked steps, less that of its terraces, from flat slabs, and less that of the same length of straight step, from a vicinal face with nearly the same terraces' width and thickness. It includes the kinks' interaction at this spacing. The distance between thermal kinks is an estimate for independent single kinks with no vibrational entropy: a × (1 + exp(ε/kT)/2), where a is the spacing of the edge's atoms and ε is the kink's energy. Each slab was cut from the bulk crystal with a centre of inversion, so that its two faces are alike, and no atom is held. Lengths are in Å, and atoms are listed from the outermost in. Neighbours are those within 3.41 Å as cut. An atom's move and the mean change in its distances to them are from the slab as cut.", "kink_energy_meV": {"r²SCAN+rVV10": 105, "PBEsol": 106, "RPBE": 85, "LDA": 102}, "changes_in_PBEsol's_kink_energy_in_numerical_checks": {"slabs about 18 Å thick in place of 24": "-2 meV (1%)", "a k-mesh about 1.25 times as coarse each way": "+11 meV (10%)"}, "mean_distance_between_thermal_kinks_nm": {"25 °C": {"r²SCAN+rVV10": 8.6, "PBEsol": 9.2, "RPBE": 4.1, "LDA": 7.9}, "200 °C": {"r²SCAN+rVV10": 2.1, "PBEsol": 2.2, "RPBE": 1.4, "LDA": 2.0}, "400 °C": {"r²SCAN+rVV10": 1.1, "PBEsol": 1.2, "RPBE": 0.9, "LDA": 1.1}}, "straight_step's_energy_at_this_thickness_meV_per_period": {"r²SCAN+rVV10": 127, "PBEsol": 117, "RPBE": 84, "LDA": 115}, "in_PBEsol": {"kinked_slabs": [{"kinks'_spacing_ang": 11.4, "terraces'_mean_width_ang": 10.3, "missing_neighbours_per_kink_beyond_the_straight_step's": 1.0, "fall_in_the_kink's_energy_by_relaxation_meV": 28, "face": "(29 -5 3)", "atoms": {"Al": 173}, "thickness_in_the_terrace's_layers": 11.9, "cell_ang": [[11.709, 0.0, 0.0], [1.033, 10.187, 0.0], [0.0, 0.0, 35.4]], "upper_face's_atoms_that_lack_neighbours": ["Al at 3.88 7.03 29.25; 6 neighbours; moved by +0.10 -0.10 -0.12; bonds -2.5%", "Al at 6.56 6.36 29.17; 7 neighbours; moved by +0.01 -0.10 -0.07; bonds -1.4%", "Al at 9.28 5.69 29.05; 7 neighbours; moved by -0.02 -0.10 -0.05; bonds -1.1%", "Al at 12.01 5.03 28.92; 7 neighbours; moved by -0.04 -0.08 -0.04; bonds -1.0%", "Al at 3.06 4.42 28.85; 8 neighbours; moved by -0.03 -0.02 +0.02; bonds +0.2%", "Al at 5.84 3.72 28.70; 8 neighbours; moved by -0.02 -0.04 +0.01; bonds +0.1%", "Al at 8.59 3.04 28.57; 8 neighbours; moved by -0.02 -0.04 +0.01; bonds +0.0%", "Al at 11.35 2.38 28.44; 8 neighbours; moved by -0.02 -0.03 +0.02; bonds +0.0%", "Al at 2.40 1.72 28.33; 8 neighbours; moved by -0.01 -0.01 +0.04; bonds +0.3%", "Al at 5.16 1.06 28.19; 8 neighbours; moved by -0.01 +0.00 +0.03; bonds +0.0%", "Al at 7.92 0.37 28.05; 8 neighbours; moved by +0.00 -0.01 +0.03; bonds +0.0%", "Al at 11.72 9.89 27.93; 8 neighbours; moved by +0.01 +0.00 +0.04; bonds +0.1%", "Al at 2.78 9.20 27.88; 9 neighbours; moved by +0.03 -0.02 +0.14; bonds +1.1%", "Al at 5.58 8.57 27.69; 10 neighbours; moved by +0.07 +0.02 +0.08; bonds +0.4%", "Al at 8.30 7.88 27.59; 10 neighbours; moved by +0.03 +0.01 +0.11; bonds +0.5%", "Al at 11.01 7.22 27.46; 10 neighbours; moved by -0.01 +0.02 +0.12; bonds +0.6%", "Al at 2.01 6.52 27.25; 11 neighbours; moved by -0.06 +0.00 +0.05; bonds +0.2%"]}], "straight_slab": {"terraces'_width_ang": 9.9, "face": "(7 -1 1)", "atoms": {"Al": 42}, "thickness_in_the_terrace's_layers": 12.0, "cell_ang": [[2.84, 0.0, 0.0], [1.42, 10.14, 0.0], [0.0, 0.0, 35.1]], "upper_face's_atoms_that_lack_neighbours": ["Al at 1.42 6.28 29.02; 7 neighbours; moved by +0.00 -0.09 -0.06; bonds -0.9%", "Al at 1.42 3.54 28.53; 8 neighbours; moved by +0.00 -0.03 +0.02; bonds +0.0%", "Al at 1.42 0.79 27.99; 8 neighbours; moved by +0.00 +0.00 +0.03; bonds +0.0%", "Al at 2.84 8.18 27.52; 10 neighbours; moved by +0.00 +0.02 +0.12; bonds +0.8%"]}}, "bulk_lattices_ang": {"r²SCAN+rVV10": {"a": 3.983}, "PBEsol": {"a": 4.016}, "RPBE": {"a": 4.061}, "LDA": {"a": 3.99}}, "run_times": ["r²SCAN+rVV10 fit of a bulk lattice, in VASP (1 atoms): 88 s on 16 vCPUs (AMD EPYC).", "PBEsol fit of a bulk lattice, in VASP (1 atoms): 15 s on 16 vCPUs (AMD EPYC).", "RPBE fit of a bulk lattice, in VASP (1 atoms): 16 s on 16 vCPUs (Intel Xeon).", "LDA fit of a bulk lattice, in VASP (1 atoms): 16 s on 16 vCPUs (AMD EPYC).", "PBEsol relaxation of a slab, in VASP, 4 runs (31 to 173 atoms): 209 to 3,409 s each on 32 vCPUs (AMD EPYC, Intel Xeon).", "r²SCAN+rVV10 single point of a slab, in VASP, 2 runs (42 to 173 atoms): 3,277 to 53,777 s each on 32 vCPUs (Intel Xeon).", "PBEsol relaxation of a slab, in VASP, 10 runs (4 to 13 atoms): 38 to 407 s each on 16 vCPUs (AMD EPYC, Intel Xeon).", "r²SCAN+rVV10 single point of a slab, in VASP, 10 runs (4 to 13 atoms): 90 to 606 s each on 16 vCPUs (AMD EPYC, Intel Xeon).", "PBEsol single point of a slab, in VASP, 6 runs (31 to 173 atoms): 232 to 10,950 s each on 32 vCPUs (AMD EPYC, Intel Xeon).", "PBEsol single point of a slab, in VASP, 10 runs (4 to 13 atoms): 47 to 262 s each on 16 vCPUs (AMD EPYC, Intel Xeon).", "RPBE single point of a slab, in VASP, 2 runs (42 to 173 atoms): 501 to 10,932 s each on 32 vCPUs (AMD EPYC, Intel Xeon).", "RPBE single point of a slab, in VASP, 10 runs (4 to 13 atoms): 33 to 192 s each on 16 vCPUs (AMD EPYC, Intel Xeon).", "LDA single point of a slab, in VASP, 2 runs (42 to 173 atoms): 450 to 9,326 s each on 32 vCPUs (AMD EPYC, Intel Xeon).", "LDA single point of a slab, in VASP, 10 runs (4 to 13 atoms): 27 to 302 s each on 16 vCPUs (AMD EPYC, Intel Xeon)."]}